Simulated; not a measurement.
{"formula": "Hf2N2S", "space_group": "Immm", "property": "point defect", "of": {"defect": "S on N's site"}, "method": {"name": "HSE06 supercell at one k-point, with the atoms held where r²SCAN left them after a search in PBEsol, and corrected for its size", "program": "VASP 6.6.1, with our DFT code for the band gap and the permittivities, and pydefect 0.10.1 for the correction"}, "notes": ["Charges from +1 to −3 were calculated, in a supercell of 60 atoms whose images lie 10.7 Å apart. There, at one mean-value k-point, away from Γ, VASP relaxed 21 defect structures with PBEsol, and then, with r²SCAN, the best at each charge that the defect held. A relaxation stops, often at its first step in the second functional, once it is predicted to gain under 4 meV more in the first or 8 meV in the second, and that gain is counted. One that runs out of steps may have up to 50 meV left. The size correction (after Kumagai and Oba) uses a static permittivity of 11 to 45 by axis.", "VASP then ran HSE06 on six of the defect's structures and on the perfect cell, with the atoms held. Those are the states that were stable in r²SCAN or might become so, and the hybrid hasn't tested any other charge. The valence-band top is the perfect cell's highest level, moved by r²SCAN's step from its k-point to the true top, and the gap of 3.2 eV is HSE06's by our DFT code. These values leave out spin–orbit coupling, which hardly changes the ground state's gap.", "Each charge's spin was chosen at a k-point that splits degenerate levels, and in PBEsol unless another came close there, so a higher one may be the true one. Only the nearest neighbours are listed, so longer bonds may be left out.", "The remaining notes are on the crystal's structure and ground state.", "A real form can lie above another if it is made at high pressure or temperature. DFT can also misrank two forms, as r²SCAN puts rutile above anatase, and hcp Co above bcc.", "The gap in r²SCAN is typically 20 to 30% too narrow, by our tests."], "caution": "Some of these results are doubtful; see the notes after them.", "structure": {"cell": {"a": 3.504, "b": 4.13, "c": 11.454}, "sites": [["Hf", "4i", 0, 0, 0.174], ["N", "4j", 0.5, 0, 0.2786], ["S", "2b", 0, 0.5, 0.5]], "relaxed_in": "r²SCAN", "starting_structure": "a calculated one from the Materials Project"}, "values": {"host_band_gap_eV": 3.2, "stable_charges": [1, 0, -1, -2, -3], "transition_levels": [{"charges": "+1/0", "above_valence_band_eV": 2.79, "below_conduction_band_eV": 0.41}, {"charges": "0/-1", "above_valence_band_eV": 2.84, "below_conduction_band_eV": 0.36}, {"charges": "-1/-2", "above_valence_band_eV": 2.91, "below_conduction_band_eV": 0.29}, {"charges": "-2/-3", "above_valence_band_eV": 3.15, "below_conduction_band_eV": 0.06}]}, "ground_state": {"method": "r²SCAN", "program": "our DFT code", "energy_above_hull_meV_per_atom": 44, "magnetic_order": "none"}, "notes_on_the_results": {"notes": ["As the Fermi level rises through the gap, the defect's charge goes from +1 to 0, then −1, then −2, then −3. (+1/0) lies 2.79 eV above the valence-band top and 0.41 eV below the conduction-band bottom. (0/−1) lies 2.84 eV above the valence-band top and 0.36 eV below the conduction-band bottom. (−1/−2) lies 2.91 eV above the valence-band top and 0.29 eV below the conduction-band bottom. (−2/−3) lies 3.15 eV above the valence-band top and 0.06 eV below the conduction-band bottom.", "Counting from the valence-band top, the study from r²SCAN's energies, in the same gap, has (+1/0) at 2.71 eV; (0/−1) at 2.76 eV; (−1/−2) at 2.85 eV; (−2/−3) at 3.07 eV.", "At a charge of +1, it has 4 Hf at 2.40 to 2.58 Å, where N had 4 Hf at 2.13 Å, and lies 0.7 Å off the site. At a charge of 0, with one unpaired electron and 81% of the atoms' spin on two Hf, it has 4 Hf at 2.40 to 2.60 Å, where N had 4 Hf at 2.13 Å, and lies 0.8 Å off the site. At a charge of −1, with two unpaired electrons and 59% of the atoms' spin on two Hf, it has 4 Hf at 2.37 to 2.66 Å, where N had 4 Hf at 2.13 Å, and lies 1.0 Å off the site. At a charge of −2, with one unpaired electron and 81% of the atoms' spin on two Hf, it has 4 Hf at 2.35 to 2.65 Å, where N had 4 Hf at 2.13 Å, and lies 1.1 Å off the site. At a charge of −3, it has 4 Hf at 2.37 to 2.73 Å, where N had 4 Hf at 2.13 Å, and lies 1.2 Å off the site.", "That near the conduction-band bottom, and at so high a charge, (−1/−2) and (−2/−3) may not lie in the gap at all, given the error of the correction for the cell's size.", "The charges 0, −1 and −2 are stable by 0.12 eV at most, which is within this method's error, so they may not all be stable. HSE06 often makes so wide a gap too narrow, by a few tenths of an eV or, in the widest, by over 2 eV, so levels may lie further from one edge or both than is given, and one just inside the true gap may be missed.", "The remaining notes are on the crystal's structure and ground state.", "The crystal lies 44 meV per atom above another structure of this formula, one built by analogy with a form of Zr₂N₂S, in space group P6_3/mmc."], "on_the_method": {"known_error": "This sort of defect wasn't checked systematically, but donors' levels deeper than 0.1 eV were 0.3 eV from measured ones on average, and anion vacancies' 0.5 eV."}}, "run_times": {"this_property": ["Our DFT code, r²SCAN single point (5 atoms, 144 k-points): 6 s on 4 vCPUs (AMD EPYC).", "Our DFT code, HSE06 single point with band energies (5 atoms, 144 k-points, bands at 3 k-points): 44 s on 16 vCPUs (AMD EPYC).", "Our DFT code, r²SCAN single point with band energies (5 atoms, 243 k-points, bands at 4 k-points): 6 s on 4 vCPUs (AMD EPYC).", "Our DFT code, r²SCAN DFPT Γ-point phonons, permittivity and Born charges with their ground state (5 atoms, 200 k-points, further k-points of its own for the field's response): 25 s on 16 vCPUs (AMD EPYC).", "pydefect, finite-size charge corrections, 30 runs: 2 to 7 s each on 4 vCPUs, summing to 74 s.", "Its runs, timed or not, include those on the perfect crystal, and the semilocal search for the defect's structures."]}}